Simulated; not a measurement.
{"formula": "BaSr2AlO4F", "space_group": "I4/mcm", "property": "point defect", "of": {"defect": "F vacancy"}, "method": {"name": "HSE06 supercell at one k-point, with the atoms held where r²SCAN left them after a search in PBEsol, and corrected for its size", "program": "VASP 6.6.1, with our DFT code for the band gap and the permittivities, and pydefect 0.10.1 for the correction", "known_error": "Seven anion vacancies' levels were 0.5 eV from measured ones on average."}, "notes": ["Charges from +1 to −1 were calculated, in a supercell of 72 atoms whose images lie 9.8 Å apart. There, at one mean-value k-point, away from Γ, VASP relaxed five defect structures with PBEsol, and then, with r²SCAN, the best at each charge that the defect held. A relaxation stops, often at its first step in the second functional, once it is predicted to gain under 4 meV more in the first or 8 meV in the second, and that gain is counted. One that runs out of steps may have up to 50 meV left. The size correction (after Kumagai and Oba) uses a static permittivity of 12.2 to 13.9 by axis.", "The remaining notes are on the crystal's structure and ground state.", "The gap in r²SCAN is typically 20 to 30% too narrow, by our tests."], "caution": "Some of these results are doubtful; see the notes after them.", "values": {"host_band_gap_eV": 6.12, "stable_charges": [1, 0, -1], "transition_levels": [{"charges": "+1/0", "above_valence_band_eV": 3.21, "below_conduction_band_eV": 2.9}, {"charges": "0/-1", "above_valence_band_eV": 4.71, "below_conduction_band_eV": 1.41}]}, "structure": {"cell": {"a": 6.901, "c": 11.206}, "sites": [["Ba", "4a", 0, 0, 0.25], ["Sr", "8h", 0.1688, 0.6688, 0], ["Al", "4b", 0, 0.5, 0.25], ["O", "16l", 0.1385, 0.6385, 0.3535], ["F", "4c", 0, 0, 0]], "relaxed_in": "r²SCAN", "starting_structure": "a calculated one from the Materials Cloud three-dimensional crystals database, as copied in the data set Massive Atomic Diversity"}, "ground_state": {"method": "r²SCAN", "program": "our DFT code", "energy_above_hull_meV_per_atom": 0, "magnetic_order": "none"}, "notes_on_the_results": {"notes": ["VASP then ran HSE06 on three of the defect's structures and on the perfect cell, with the atoms held. Those are the states that were stable in r²SCAN or might become so, and the hybrid hasn't tested any other charge. The valence-band top is the perfect cell's highest level, moved by r²SCAN's step from its k-point to the true top, and the gap of 6.1 eV is HSE06's by our DFT code.", "As the Fermi level rises through the gap, the defect's charge goes from +1 to 0, then −1. (+1/0) lies 3.21 eV above the valence-band top and 2.90 eV below the conduction-band bottom. (0/−1) lies 4.71 eV above the valence-band top and 1.41 eV below the conduction-band bottom.", "Counting from the valence-band top, the study from r²SCAN's energies, in the same gap, has (+1/0) at 3.20 eV; (0/−1) at 4.77 eV.", "At a charge of +1, its 4 nearest Sr (at first 2.57 Å away) move about 0.1 Å outwards, and its 2 nearest Ba (at first 2.80 Å away) move about 0.1 Å outwards. At a charge of 0, with one unpaired electron and 88% of the atoms' spin on two Ba and four Sr, its 4 nearest Sr (at first 2.57 Å away) move by under 0.05 Å on average, and its 2 nearest Ba (at first 2.80 Å away) move by under 0.05 Å on average. At a charge of −1, its 4 nearest Sr (at first 2.57 Å away) move about 0.05 Å inwards, and its 2 nearest Ba (at first 2.80 Å away) move about 0.05 Å inwards.", "HSE06 often makes so wide a gap too narrow, by a few tenths of an eV or, in the widest, by over 2 eV, so levels may lie further from one edge or both than is given, and one just inside the true gap may be missed."]}, "run_times": {"this_property": ["Our DFT code, r²SCAN single point (18 atoms, 32 k-points): 8 s on 4 vCPUs (AMD EPYC).", "Our DFT code, HSE06 single point with band energies (18 atoms, 3×3×3 k-mesh, bands at 2 k-points): 40 s on 16 vCPUs (AMD EPYC).", "Our DFT code, r²SCAN single point with band energies (18 atoms, 75 k-points, bands at 4 k-points): 9 s on 4 vCPUs (AMD EPYC).", "Our DFT code, r²SCAN DFPT Γ-point phonons, permittivity and Born charges with their ground state (18 atoms, 32 k-points, further k-points of its own for the field's response): 32 s on 16 vCPUs (AMD EPYC).", "pydefect, finite-size charge corrections, 7 runs: 2 to 3 s each on 4 vCPUs, summing to 17 s.", "Its runs, timed or not, include those on the perfect crystal, and the semilocal search for the defect's structures."]}}